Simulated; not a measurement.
{"formula": "La2Ni5C3", "space_group": "P4/mbm", "property": "surface energy and work function", "of": {"face": "(0 0 1)", "terminations": ["La2Ni, with Ni4C3 at 2.02 Å beneath it as cut", "Ni4C3, with La2Ni at 2.02 Å beneath it as cut"]}, "method": {"name": "r²SCAN on a slab", "program": "dft", "known_error": "In our r²SCAN tests, work functions were 0.2 eV too low on average and up to 0.7 (37 faces of 16 crystals), and five elements' mean surface energies within 21% of measurement; compounds' are untested."}, "notes": ["The slab has no spin, so any moment that Ni would take up at the face is left out.", "The surface stress is rough: in our test on one face of a metal, it went from 0.8 to 1.9 N/m with the mesh and the thickness.", "The cut breaks 23.4 La–Ni (2.99 to 3.00 Å), 11.7 La–C (2.85 Å), 11.7 Ni–Ni (2.75 Å) and 2.9 Ni–C (2.02 Å) bonds per nm², for the two new faces together.", "The slab's two sides differ, so its energy and stress are their means, and any pair of numbers is in the order of the terminations.", "The slab is bare and stoichiometric. A learned potential (PET-OMat) chose its cut and starting positions, from which r²SCAN relaxed it, with its middle held. A reconstruction may have been missed, and no other thickness was tried."], "values": {"mean_surface_energy_J_per_m2": 1.59, "work_function_eV": [3.2, 4.96], "mean_tensile_surface_stress_averaged_over_directions_N_per_m": 1.8, "outer_atoms_move_out_from_slab_middle_A": [{"La": -0.01, "Ni": -0.22}, {"Ni": -0.07, "C": {"least": -0.1, "greatest": 0.01}}]}, "structure": {"cell": {"a": 8.266, "c": 4.032}, "sites": [["La", "4g", 0.1627, 0.6627, 0], ["Ni", "2a", 0, 0, 0], ["Ni", "8j", 0.0749, 0.2127, 0.5], ["C", "2b", 0, 0, 0.5], ["C", "4h", 0.4419, 0.9419, 0.5]], "relaxed_in": "r²SCAN", "starting_structure": "a measured one from the Crystallography Open Database", "slab": {"atoms": 60, "thickness_A": 12.1, "surface_cell": {"a": 8.27, "b": 8.27, "gamma": 90.0}}}, "ground_state": {"method": "r²SCAN", "program": "dft", "energy_above_hull_meV_per_atom": 0, "magnetic_order": "none"}, "notes_on_the_results": {"notes": ["Another cut of this face gives 1.58 J/m²."]}, "run_times": {"this_property": ["The learned potential PET-OMat, first guess at the structure, which DFT may not use (20 atoms): 10 s on 4 vCPUs (AMD EPYC).", "The learned potential PET-OMat, screening and relaxations of candidate slabs, 3 runs (at most 112 atoms): from 2.1 min (1 face) to 7.2 min (11 faces) on 16 vCPUs (AMD EPYC), summing to 13 min.", "r²SCAN relaxation in a fixed cell, 5 runs (cell with vacuum): from 62 s (60 atoms, 25 k-points, 6 steps) to 3.0 min (60 atoms, 25 k-points, 7 steps) on 16 vCPUs (AMD EPYC), summing to 7.8 min.", "r²SCAN single point, 8 runs: from 22 s (20 atoms, 833 k-points) to 2.3 min (60 atoms, 49 k-points, cell with vacuum) on 16 vCPUs (AMD EPYC), summing to 8.3 min.", "Together these used 7.7 vCPU-hours.", "These runs were for 5 cuts of its faces together."]}}